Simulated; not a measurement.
{"formula": "Sr3YCoO6", "space_group": "R-3c", "property": "lattice thermal conductivity", "of": {"temperature_K": 600}, "method": {"name": "the phonons' Boltzmann equation with three-phonon, four-phonon and isotope scattering, and wave-like tunnelling between branches, on forces from r²SCAN+U", "program": "The DFT code, phono3py 4.13 and FourPhonon 1.3, with our own scripts for the force constants", "known_error": "In our test of r²SCAN near 300 K on 44 crystals that are bonded in three dimensions, it lay typically 13% above single crystals' measured values and 50% above polycrystals', and one in ten was off by a factor of 2."}, "notes": ["The crystal is taken as perfectly ordered, and any mixing of its elements on one kind of site, as in a solid solution, would usually lower the conductivity, and greatly if their masses differ widely.", "The conductivity is a mean over directions, for the perfect lattice as it is at 0 K, whether or not that survives to this temperature.", "The force constants were fitted to the forces in 64 randomly displaced supercells, with Born charges found by perturbation theory with r²SCAN+U.", "The strongest bonds set the cubic forces' share, which says little of a loosely held atom.", "The carriers' medians are weighted by the heat that each mode carries, and that of the free path needn't be the product of the other two. These medians follow whichever modes still carry the heat, so more scattering can raise them.", "Branches are counted from the lowest at each wavevector.", "The phonons' mesh has 375 wavevectors, and a listed mode's share of the heat is that of all its equivalent wavevectors together. The modes nearest Γ also stand for the longer waves that the mesh misses, so their shares, and those of the lowest frequencies, depend on the mesh.", "Tunnelling between branches is in the conductivity, and is left out of the shares of the heat and of the medians.", "Wavevectors q are in the reciprocal axes of the conventional cell.", "The remaining notes are on the crystal's structure and ground state.", "In a compound of low-spin Fe, Co or Ni without moments, the gap in r²SCAN+U can be too wide as well as too narrow."], "structure": {"cell": {"a": 9.689, "c": 11.137}, "sites": [["Sr", "18e", 0.3689, 0, 0.25], ["Y", "6a", 0, 0, 0.25], ["Co", "6b", 0, 0, 0], ["O", "36f", 0.0214, 0.1736, 0.393]], "relaxed_in": "r²SCAN+U (U = 2.3 eV on Co)", "starting_structure": "a guess, made by putting other elements into another crystal's structure, and relaxing or resizing it with learned potentials"}, "values": {"conductivity_W_per_m_K": 3.8, "conductivity_by_axis_W_per_m_K": {"a": 3.2, "b": 3.2, "c": 4.9}, "isotopically_pure_conductivity_W_per_m_K": 3.8, "conductivity_in_100_nm_grains_W_per_m_K": 3.0, "conductivity_by_axis_within_one_100_nm_grain_W_per_m_K": {"a": 2.6, "b": 2.6, "c": 4.0}, "frequency_below_which_heat_is_carried_in_100_nm_grains_cm-1": {"50%": 92, "90%": 230}, "percent_of_heat_by_the_lowest_three_branches_in_100_nm_grains": 58, "lattice_thermal_diffusivity_mm2_per_s": 1.3, "isochoric_heat_capacity_MJ_per_m3_K": 2.86, "heat_carriers": {"median_free_path_nm": 15, "median_speed_km_per_s": 3.3, "median_lifetime_ps": 3.5, "percent_of_heat_capacity_that_carries_half_the_heat": 0.89}, "frequency_below_which_heat_is_carried_cm-1": {"50%": 75, "90%": 221}, "percent_of_heat_by_frequency_cm-1": {"0 to 50": 33, "50 to 100": 32, "100 to 150": 16, "150 to 200": 7, "200 to 250": 5, "250 to 300": 1, "300 to 350": 2, "over 350": 4}, "percent_of_heat_by_branch": {"1": 20, "2": 22, "3": 24, "4": 4, "5": 2, "6": 1, "7 to 66": 27}, "modes_that_carry_the_most_heat": [{"branch": 3, "at": "q = (1/5, 0, 0)", "equivalent_wavevectors": 6, "frequency_cm-1": 48, "speed_km_per_s": 5.9, "lifetime_ps": 14, "percent_of_heat": 6.7}, {"branch": 3, "at": "q = (0, 0, 1/5)", "equivalent_wavevectors": 2, "frequency_cm-1": 43, "speed_km_per_s": 7.0, "lifetime_ps": 25, "percent_of_heat": 4.2}, {"branch": 1, "at": "q = (1/5, 0, 0)", "equivalent_wavevectors": 6, "frequency_cm-1": 27, "speed_km_per_s": 3.4, "lifetime_ps": 26, "percent_of_heat": 4.1}, {"branch": 2, "at": "q = (0, 1/5, 1/5)", "equivalent_wavevectors": 6, "frequency_cm-1": 39, "speed_km_per_s": 3.8, "lifetime_ps": 18, "percent_of_heat": 2.8}, {"branch": 2, "at": "q = (1/5, 0, 1/5)", "equivalent_wavevectors": 6, "frequency_cm-1": 39, "speed_km_per_s": 3.8, "lifetime_ps": 17, "percent_of_heat": 2.7}, {"branch": 2, "at": "q = (1/5, 0, 0)", "equivalent_wavevectors": 6, "frequency_cm-1": 28, "speed_km_per_s": 3.5, "lifetime_ps": 16, "percent_of_heat": 2.7}, {"branch": 3, "at": "q = (1/5, 0, 1/5)", "equivalent_wavevectors": 6, "frequency_cm-1": 63, "speed_km_per_s": 6.1, "lifetime_ps": 6.1, "percent_of_heat": 2.5}, {"branch": 3, "at": "q = (0, 1/5, 1/5)", "equivalent_wavevectors": 6, "frequency_cm-1": 60, "speed_km_per_s": 6.0, "lifetime_ps": 5.8, "percent_of_heat": 2.3}], "heat_capacity_weighted_anharmonic_linewidth_percent_of_frequency": 3.3, "cubic_forces_at_classical_thermal_displacements_percent_of_harmonic": 19, "four_phonon_percent_of_heat_carrying_phonons_scattering": 8, "tunnelling_percent_of_conductivity": 16}, "ground_state": {"method": "r²SCAN+U", "program": "dft", "energy_above_hull_meV_per_atom": 0, "magnetic_order": "none"}, "notes_on_the_results": {"notes": ["The conductivity would be 8% higher without four-phonon scattering, and unchanged in the relaxation-time approximation.", "Our own correction for the longest sound waves, which phono3py's mesh samples poorly, gives 12% of the conductivity.", "The grains' walls are taken to scatter every phonon. The conductivity in grains includes 0.62 W/(m K) of tunnelling, which was calculated again with the walls' scattering added to the modes' widths. The values by axis within one grain include tunnelling.", "Tunnelling isn't calculated again for the mean values without four-phonon scattering and with one isotope of each element, but is held at 0.62 W/(m K).", "By the fitted force constants, the lowest optical mode at Γ is 113 cm⁻¹, moving the atoms mostly perpendicular to c, with 55% of its kinetic energy on Sr and 37% on Y; and the lowest mode of the waves that double the cell, at q = (1/2, 0, 1/2), is 77 cm⁻¹, moving the atoms mostly perpendicular to c, with 58% of its kinetic energy on Sr, 21% on Y and 14% on O. A mode can be low because its atoms are heavy, so these shares needn't show which atom is held most loosely.", "A separate calculation of its harmonic spectrum, by frozen waves, found no imaginary mode at its own wavevectors."]}, "run_times": {"this_property": ["Drawing of randomly displaced supercells: 3 s on 4 vCPUs (AMD EPYC).", "r²SCAN+U single point, 56 runs: from 11 s (110 atoms, 2 k-points) to 44 s (110 atoms, 2×2×2 k-mesh) on 16 vCPUs, summing to 17 min.", "r²SCAN+U single point, 12 runs (66 atoms, 4 k-points): 33 to 44 s each on 4 vCPUs (AMD EPYC), summing to 7.5 min.", "r²SCAN+U DFPT permittivity and Born charges with their ground state (22 atoms, 32 k-points, further k-points of its own for the field's response): 20 s on 16 vCPUs (AMD EPYC).", "phono3py and FourPhonon, phonon Boltzmann transport with three-phonon scattering and randomly sampled four-phonon processes, after a fit of force constants to given forces (22 atoms, 375 three-phonon q-points): 5.7 min on 16 vCPUs (AMD EPYC).", "Together these used 6.8 vCPU-hours."]}}